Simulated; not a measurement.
{"formula": "Y2CoMnO6", "space_group": "P2_1/c", "property": "Bader charges", "method": {"name": "r²SCAN+U (U = 2.3 eV on Co and 1.7 eV on Mn), with Bader's analysis of the density", "program": "our DFT code", "known_error": "In our tests on over 100 crystals, our DFT code's and VASP's mean charges of an element differed by 0.01 e in the median, and by about 0.3 e at most, in perchlorates, where our DFT code's match a calculation with all the electrons."}, "notes": ["A Bader charge is not an oxidation state: in a salt it's usually smaller, and in an alloy it also counts how the atoms share the space.", "Our own script averages the atoms' charges, and gives any maximum of the density on a bond between two like atoms of a non-metal or metalloid to those atoms.", "The remaining notes are on the crystal's structure and ground state.", "In our tests on oxides, the gap in r²SCAN with a U missed measured ones by 0.5 eV on average, and was about as often too wide as too narrow.", "r²SCAN+U can choose the wrong magnetic order, or give one to a crystal that really has none."], "structure": {"cell": {"a": 5.243, "b": 5.577, "c": 9.138, "beta": 124.7}, "sites": [["Y", "4e", 0.2293, 0.0717, 0.749], ["Co", "2a", 0, 0, 0], ["Mn", "2d", 0.5, 0, 0.5], ["O", "4e", 0.1517, 0.1861, 0.4482], ["O", "4e", 0.2614, 0.7096, 0.4416], ["O", "4e", 0.368, 0.0378, 0.2592]], "relaxed_in": "r²SCAN+U (U = 2.3 eV on Co and 1.7 eV on Mn)", "starting_structure": "a calculated one from the Materials Project"}, "values": {"mean_charges_e": {"Y": 2.25, "Co": 1.4, "Mn": 1.97, "O": -1.31}, "mean_basin_volumes_Å3": {"Y": 11.9, "Co": 8.5, "Mn": 6.6, "O": 11.8}}, "ground_state": {"method": "r²SCAN+U", "program": "our DFT code", "energy_above_hull_meV_per_atom": 0, "magnetic_order": "ferromagnetic"}, "run_times": {"this_property": ["Our DFT code, r²SCAN+U single point with Bader charges (20 atoms, 200 k-points, spin-polarised): 42 s on 16 vCPUs (AMD EPYC)."]}}